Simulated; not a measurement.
{"formula": "BaO", "space_group": "P6_3/mmc", "property": "quasiparticle band gap", "method": {"name": "G₀W₀ from r²SCAN, without phonons or spin–orbit coupling, but for the values that name the coupling", "program": "dft", "known_error": "In our tests on 25 oxides such as SnO₂, CaO and LaAlO₃, G₀W₀ from r²SCAN missed 12 measured band gaps by 0.4 eV on average, either way, and lay 0.3 above 13 edges of absorption."}, "notes": ["For the gap with spin–orbit coupling, each band edge is moved as the coupling moves it in r²SCAN.", "Excitons absorb light below this gap: by some tens of meV in a covalent semiconductor, by up to several tenths of an eV in an oxide, and by 1 to 4 eV where molecular ions or separate groups, such as NO₂⁻ or VO₄³⁻, hold them.", "The DFT code gives the quasiparticle levels, and our own scripts extrapolate them in plane waves and k-points and interpolate them onto a denser mesh of k-points.", "The remaining notes are on the crystal's structure and ground state.", "A real form can lie above another if it is made at high pressure or temperature. DFT can also misrank two forms, as r²SCAN puts rutile above anatase, and hcp Co above bcc."], "values": {"band_gap_eV": 4.13, "gap_type": "indirect", "valence_top_at": "Γ", "conduction_bottom_at": "M", "least_direct_gap_eV": 4.22, "least_direct_gap_at": "M", "numerical_error_eV": 0.08, "quasiparticle_weight_at_valence_top": 0.75, "quasiparticle_weight_at_conduction_bottom": 0.84, "gap_between_the_same_states_in_r²SCAN_eV": 2.9, "gap_between_the_same_states_with_bare_exchange_eV": 11.7, "band_gap_with_spin_orbit_eV": 4.13, "gap_type_with_spin_orbit": "indirect, but nearly direct", "least_direct_gap_with_spin_orbit_eV": 4.19}, "measured": ["Measured on BaO (Fm-3m): band gap 4.2 eV (single crystal).", "Measured on BaO (rocksalt, Fm-3m): band gap 4.0 eV.", "Measured on BaO (NaCl type, Fm-3m): smallest direct gap 3.98 eV (single crystal, 2 K, direct gap at X point)."], "structure": {"cell": {"a": 3.787, "c": 6.616}, "sites": [["Ba", "2c", "1/3", "2/3", 0.25], ["O", "2a", 0, 0, 0]], "relaxed_in": "r²SCAN", "starting_structure": "a calculated one from the Materials Project"}, "ground_state": {"method": "r²SCAN", "program": "dft", "energy_above_hull_meV_per_atom": 15, "band_gap_eV": 2.9, "magnetic_order": "none"}, "notes_on_the_results": {"notes": ["On 108 k-points, with the screening and the empty bands cut off at 100 eV, G₀W₀'s gap is an unconverged 3.57 eV. Extrapolating the mesh, from 48 and 108 points, changes that by +0.01 eV. Extrapolating the basis, by runs with harder PAW files and cutoffs of up to 400 eV on a coarser mesh, and by a remainder that is fitted to higher cutoffs in small cells, changes it by +0.55 eV. The numerical error is about ±0.08 eV, mostly from the basis.", "Spin–orbit coupling changes r²SCAN's gap by under 0.02 eV.", "The remaining notes are on the crystal's structure and ground state.", "The crystal lies 15 meV per atom above another structure of this formula, a measured one (COD 9008599) in space group Fm-3m."]}, "run_times": {"this_property": ["G₀W₀@r²SCAN quasiparticle energies with their ground state, 6 runs (4 atoms): from 5 s (2×2×2 k-mesh, 203 bands, 100 eV screening cutoff) to 51 s (2×2×2 k-mesh, 1,509 bands, 400 eV screening cutoff) on 4 vCPUs (AMD EPYC), summing to 2.1 min.", "r²SCAN single point with band energies, 2 runs (4 atoms, 144 k-points): 6 s (bands at 16 k-points) and 6 s (bands at 1 k-point) on 4 vCPUs (AMD EPYC).", "r²SCAN+SOC single point with band energies (4 atoms, 144 k-points, with a search for the band edges over many further k-points): 10 s on 4 vCPUs (AMD EPYC).", "Together these used 10 vCPU-minutes."]}}